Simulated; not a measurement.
{"formula": "CoAsS", "space_group": "Pmn2_1", "property": "self-trapping of a carrier as a small polaron", "of": {"carrier": "hole"}, "method": {"name": "r²SCAN supercell at one k-point, searched from several distortions in PBEsol, with the carrier's self-interaction avoided by taking its energy from an orbital of the distorted, neutral cell and its forces from a run with a twentieth of it", "program": "VASP 6.6.1, with our DFT code for the permittivities", "known_error": "In 34 cases in oxides and halides, of which only three were free holes, it agreed with measurement on whether a carrier traps itself."}, "caution": "The crystal's structure or ground state is in some doubt; see the notes after the results.", "structure": {"cell": {"a": 3.467, "b": 4.585, "c": 5.546}, "sites": [["Co", "2a", 0, 0.2388, 0], ["As", "2a", 0, 0.4585, 0.3758], ["S", "2a", 0, 0.0512, 0.6258]], "relaxed_in": "r²SCAN", "starting_structure": "a measured one from the Crystallography Open Database"}, "values": {"trapping_energy_eV": 0.0}, "ground_state": {"method": "r²SCAN", "program": "our DFT code", "energy_above_hull_meV_per_atom": 0, "magnetic_order": "none"}, "notes_on_the_results": {"notes": ["The supercell has 60 atoms, and its images lie 10.0 Å apart. In that cell, at one mean-value k-point, away from Γ, VASP relaxed four starting distortions with PBEsol, in which none bound the hole, and then the likeliest of them with r²SCAN. In r²SCAN, at that k-point, the undistorted cell's highest filled orbital is 60% on Co, 25% on S and 15% on As, counting only what lies within spheres about the atoms.", "No self-trapped hole was found. From the likeliest starting structure it spread too far to count as localised in both functionals, even when the forces that it exerts on the atoms were artificially increased. So the trapping energy is given as 0. A large polaron, wider than the cell, isn't ruled out.", "A starting distortion around a single atom was calculated for Co, S and As. Co is kept low-spin, though a hole may really make it high-spin.", "The remaining notes are on the crystal's structure and ground state.", "The crystal's relaxation began in space group P2_1 with 6 atoms in the primitive cell, and ended within 0.03 Å of the higher symmetry of space group Pmn2_1.", "In r²SCAN, a gap as narrow as this crystal's is often half the real one, or less."]}, "run_times": {"this_property": ["Our DFT code, r²SCAN single point (6 atoms, 96 k-points): 7 s on 4 vCPUs (AMD EPYC).", "Our DFT code, r²SCAN DFPT Γ-point phonons, permittivity and Born charges with their ground state (6 atoms, 240 k-points, further k-points of its own for the field's response): 31 s on 16 vCPUs (AMD EPYC)."]}}